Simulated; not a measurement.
{"formula": "CaAu2Sn3", "space_group": "C2/m", "property": "electric field gradients and quadrupole couplings", "method": {"name": "r²SCAN", "program": "dft", "known_error": "These runs use's own PAW data, which differ from the ground state's."}, "notes": ["The gradients are for atoms at rest. Vzz is the tensor's principal value of largest size. A coupling is the size of eQVzz/h, for the isotope's tabulated quadrupole moment Q (Stone, IAEA, INDC(NDS)-0833, 2021). A site's number counts its element's sites in the structure's order.", "Spin–orbit coupling is left out, which can move the gradients at and beside Au and Sn. In our tests it moved some heavy elements' by next to nothing, and Bi's in Bi₂Se₃ by over half.", "The remaining notes are on the crystal's structure and ground state.", "r²SCAN puts grey tin, the reference for Sn, about 0.1 eV per atom too far below white tin, the metal (against the real difference in Mehl et al., arXiv:2010.07168). So a metal's formation energy can be about 0.1 eV too high for each Sn atom, as our fit to measured intermetallics also finds, with a wide scatter. That changes its energy above the hull only where elemental Sn is a competing phase."], "caution": "Some of these results are doubtful; see the notes after them.", "structure": {"cell": {"a": 16.775, "b": 4.416, "c": 8.656, "beta": 113.9}, "sites": [["Ca", "4i", 0.1186, 0, 0.1252], ["Au", "4i", 0.2041, 0, 0.6615], ["Au", "4i", 0.4913, 0, 0.1544], ["Sn", "4i", 0.0374, 0, 0.6811], ["Sn", "4i", 0.3142, 0, 0.1375], ["Sn", "4i", 0.3407, 0, 0.5553]], "relaxed_in": "r²SCAN", "starting_structure": "a calculated one from the Alexandria database"}, "values": {"sites": {"Ca": {"Vzz_1e21_V_per_m2": 1.76, "asymmetry": 0.15, "isotope": "43Ca", "quadrupole_coupling_size_MHz": 1.74, "highest_NQR_line_MHz": 0.372}, "Au1": {"Vzz_1e21_V_per_m2": 11.9, "asymmetry": 0.03, "Vzz_axis": "at 55° to its shortest bond (to Sn)", "isotope": "197Au", "quadrupole_coupling_size_MHz": 158, "highest_NQR_line_MHz": 78.9}, "Au2": {"Vzz_1e21_V_per_m2": -16.0, "asymmetry": 0.4, "Vzz_axis": "towards a neighbouring Au", "isotope": "197Au", "quadrupole_coupling_size_MHz": 211, "highest_NQR_line_MHz": 108}, "Sn1": {"Vzz_1e21_V_per_m2": -11.0, "asymmetry": 0.6}, "Sn2": {"Vzz_1e21_V_per_m2": 14.3, "asymmetry": 0.73}, "Sn3": {"Vzz_1e21_V_per_m2": 7.27, "asymmetry": 0.64}}}, "ground_state": {"method": "r²SCAN", "program": "dft", "energy_above_hull_meV_per_atom": 55, "magnetic_order": "none"}, "notes_on_the_results": {"notes": ["By Löwdin's projections in the DFT code, Au1's d orbitals hold 9.60 electrons, and dxy + dx²−y² − (dxz + dyz)/2 − dz² is −0.06, with z along the axis of Vzz; Au2's d orbitals hold 9.63 electrons, and dxy + dx²−y² − (dxz + dyz)/2 − dz² is −0.03, with z along the axis of Vzz. These counts move charge from anions to cations, so they compare only between sites with like neighbours, and to about 0.03 electron. A positive imbalance makes Vzz more positive, but uneven p orbitals, which aren't counted, often outweigh it.", "The gradient at Au1 and Au2 is less sure than the known error says. Those of linear gold(I) were 11 to 38% too small, and those of square-planar gold(III) up to 1.9 mm/s off, most of all where the measured one is near zero.", "At Ca, Sn1, Sn2 and Sn3, a coarser mesh of k-points may change the gradient by up to a quarter, or by 0.04 × 10²¹ V/m² where it is small."]}, "run_times": {"this_property": ["r²SCAN single point with electric field gradients (12 atoms, 768 k-points): 82 s on 16 vCPUs (Intel Xeon).", "r²SCAN single point with electric field gradients on a coarser k-mesh as a check (12 atoms, 384 k-points): 97 s on 4 vCPUs (Intel Xeon).", "r²SCAN single point (12 atoms, 384 k-points): 30 s on 16 vCPUs (AMD EPYC).", "Together these used 36 vCPU-minutes."]}}